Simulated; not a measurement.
{"formula": "YCuTe2", "space_group": "P3m1", "property": "point defect", "of": {"defect": "Cu on Y's site"}, "method": {"name": "r²SCAN+rVV10 supercell at one k-point, searched from several starting structures in PBEsol, corrected for its size, and set against HSE06's band edges", "program": "VASP 6.6.1, with our DFT code for the band edges and the permittivity, and pydefect 0.10.1 for the correction"}, "notes": ["Each charge's spin was chosen at a k-point that splits degenerate levels, and in PBEsol unless another came close there, so a higher one may be the true one. Only the nearest neighbours are listed, so longer bonds may be left out.", "The remaining notes are on the crystal's structure and ground state.", "r²SCAN+rVV10 puts Cu's and Ag's filled d levels too high, so such a compound's gap is typically 0.6 to 1.1 eV too narrow, and can close.", "With spin–orbit coupling a gap in r²SCAN+rVV10 is usually too narrow, so it needn't be nearer the real one than the gap without."], "caution": "The crystal's structure or ground state is in some doubt; see the notes after the results.", "structure": {"cell": {"a": 4.323, "c": 6.856}, "sites": [["Y", "1a", 0, 0, 0], ["Cu", "1b", "1/3", "2/3", 0.3732], ["Te", "1b", "1/3", "2/3", 0.7523], ["Te", "1c", "2/3", "1/3", 0.2771]], "relaxed_in": "r²SCAN+rVV10", "starting_structure": "a calculated one from the Open Quantum Materials Database"}, "values": {"host_band_gap_eV": 1.13, "stable_charges": [0, -1, -2], "further_charges_may_be_stable": true, "transition_levels": [{"charges": "0/-1", "above_valence_band_eV": 0.02, "below_conduction_band_eV": 1.1, "kind": "shallow acceptor"}, {"charges": "-1/-2", "above_valence_band_eV": 0.08, "below_conduction_band_eV": 1.04, "kind": "shallow acceptor"}], "formation_energy_with_fermi_level_at_valence_band_top_eV": {"0": 1.25, "-1": 1.27, "-2": 1.36}, "formation_energy_with_fermi_level_in_mid_gap_eV": 0.23, "growth_for_these_energies": {"favours_the_defect": "most", "chemical_potentials_from_elements_at_0_K_eV": {"Cu": 0.0, "Y": -3.92}, "in_equilibrium_with": ["the phases into which the crystal would decompose, in its place", "elemental Cu", "solid Cu₇Te₄ from OQMD", "solid Y₂Te₃ from the Materials Project"]}}, "ground_state": {"method": "r²SCAN+rVV10", "program": "our DFT code", "energy_above_hull_meV_per_atom": 29, "magnetic_order": "none"}, "notes_on_the_results": {"notes": ["Charges from 0 to −4 were calculated, in a supercell of 48 atoms whose images lie 11.0 Å apart. There, at one mean-value k-point, away from Γ, VASP relaxed a range of defect structures with PBEsol, and then, with r²SCAN+rVV10, the best at each charge that the defect held. A relaxation stops, often at its first step in the second functional, once it is predicted to gain under 4 meV more in the first or 8 meV in the second, and that gain is counted. One that runs out of steps may have up to 50 meV left. The size correction (after Kumagai and Oba) uses a static permittivity of 13.5 to 18.2 by axis.", "Aligned by the mean electrostatic potential, HSE06's valence-band top lies 0.28 eV below r²SCAN+rVV10's, and its conduction-band bottom 0.09 eV above r²SCAN+rVV10's, whose gap is 0.76 eV with the supercell's settings. These values leave out spin–orbit coupling, which narrows the ground state's gap by 0.23 eV. Unless it is said below, a deep level stays put while those edges move, so its depth changes by that edge's shift.", "The level (0/−1) is shallow: no deeper state of its hole was found by a search that began in PBEsol, and a hydrogen-like model with a calculated band mass of 0.42 free-electron masses binds it by roughly 0.021 eV. The level (−1/−2) is shallow: no deeper state of its hole was found by a search that began in PBEsol, and a hydrogen-like model with a calculated band mass of 0.42 free-electron masses binds it by roughly 0.083 eV.", "At a charge of −2, it has 3 Te at 2.52 Å, where Y had 6 Te at 3.02 to 3.14 Å and 3 Cu at 3.57 Å (of which 3 Cu are now 4.77 to 4.81 Å away and 3 Te are now 4.11 to 4.14 Å away), and lies 1.5 Å off the site.", "These energies put the crystal 29 meV per atom above its competing phases of other formulas, which is within the functional's error, so it is taken as level with them, which narrows the chemical potentials' range or fixes them.", "Where Cu has a partly filled d or f shell, its levels are less sure, since r²SCAN misplaces such a shell. No run was made at a positive charge, since the search stops where PBEsol shows no level of the defect's own for more holes, so such a state isn't ruled out. Its structures include those of a second search, for the crystal's doping limits, which chooses its own starting structures and charges. That search found the best at a charge of −2. Each of those new best structures, as PBEsol had it, was also relaxed at the charges beside its own, which gave no clearly lower state in which the defect holds its charge. Such a structure was kept in place of the first search's only if r²SCAN+rVV10 put it over 0.05 eV lower, both with and without the size correction and the band edges' moves.", "With the Fermi level less than 0.45 eV below the conduction-band bottom its energy is below zero, so it would form until it had pushed the Fermi level back.", "The remaining notes are on the crystal's structure and ground state.", "Another structure of this formula, one from the Materials Project in space group P2/m, lies 7 meV per atom below the crystal."], "on_the_method": {"known_error": "This sort of defect wasn't checked systematically, but donors' levels deeper than 0.1 eV were 0.4 eV from measured ones on average, and anion vacancies' 0.6 eV; formation energies were 0.5 eV off for Schottky and Frenkel pairs, nearly all in halides, and a like calculation of neutral oxygen vacancies was 0.8 eV off."}}, "run_times": {"this_property": ["Our DFT code, r²SCAN single point, 2 runs (4 atoms): 6 s (108 k-points) and 9 s (450 k-points) on 4 vCPUs (AMD EPYC).", "Our DFT code, r²SCAN single point with band energies, 3 runs (4 atoms, 243 k-points): from 10 s (bands at 12 k-points) to 15 s (bands at 142 k-points) on 4 vCPUs (AMD EPYC), summing to 36 s.", "Our DFT code, HSE06 single point with band energies (4 atoms, 196 k-points, bands at 3 k-points): 43 s on 16 vCPUs (AMD EPYC).", "Our DFT code, HSE06 single point (4 atoms, 196 k-points): 27 s on 16 vCPUs (AMD EPYC).", "Our DFT code, r²SCAN single point with band energies (4 atoms, 240 k-points, bands at 4 k-points): 5 s on 4 vCPUs (AMD EPYC).", "Our DFT code, r²SCAN DFPT Γ-point phonons, permittivity and Born charges with their ground state (4 atoms, 196 k-points, 700-point k-mesh for the density and further k-points of its own for the field's response): 81 s on 4 vCPUs (AMD EPYC).", "pydefect, finite-size charge corrections, 20 runs: 2 to 3 s each on 4 vCPUs (Intel Xeon), summing to 43 s.", "A calculation may also rest on runs that weren't added for it.", "Its runs, timed or not, include those on the perfect crystal, and any on an element, but not those behind its hull of competing phases."]}}